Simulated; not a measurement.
{"formula": "CdZnTeSe", "space_group": "R3m", "property": "band gap", "method": {"name": "HSE06, without phonons or spin–orbit coupling, but for the values that name the coupling", "program": "dft", "known_error": "In our tests on 150 semiconductors to which it gave 1 to 4 eV, HSE06 missed the measured gap by 0.3 eV on average, and was up to about 1 eV too narrow in ionic ones."}, "notes": ["The change that spin–orbit coupling makes to the gap is from HSE06 made self-consistent with it.", "In our tests on 16 gaps under 4 eV, HSE06 with the coupling was 0.2 eV narrower than measured on average, and it can be 1 eV narrower in an ionic crystal."], "values": {"band_gap_eV": 1.65, "gap_type": "direct", "valence_top_at": "Γ", "conduction_bottom_at": "Γ", "least_direct_gap_eV": 1.65, "band_gap_with_spin_orbit_eV": 1.38, "least_direct_gap_with_spin_orbit_eV": 1.38}, "structure": {"cell": {"a": 4.308, "c": 21.079}, "sites": [["Cd", "3a", 0, 0, 0], ["Zn", "3a", 0, 0, 0.4918], ["Te", "3a", 0, 0, 0.8666], ["Se", "3a", 0, 0, 0.3761]], "relaxed_in": "r²SCAN+rVV10", "starting_structure": "a calculated one from the Alexandria database"}, "ground_state": {"method": "r²SCAN+rVV10", "program": "dft", "energy_above_hull_meV_per_atom": 32, "band_gap_eV": 1.18, "band_gap_with_spin_orbit_eV": 0.94, "magnetic_order": "none"}, "run_times": {"this_property": ["HSE06 single point, 2 runs (4 atoms): 15 s (32 k-points) and 36 s (196 k-points) on 16 vCPUs (Intel Xeon).", "HSE06+SOC single point (4 atoms, 32 k-points): 58 s on 16 vCPUs (Intel Xeon).", "Together these used 29 vCPU-minutes."]}}